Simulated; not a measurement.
{"formula": "Tl3Cr2O8", "space_group": "R-3m", "property": "magnetic ground state among collinear orders", "method": {"name": "r²SCAN+rVV10", "program": "dft", "known_error": "On insulators without a U in our tests, it told rightly whether a magnet has a net moment or is an antiferromagnet in 124 of 135, missed measured ordered moments by 0.4 μB on average, and gave an order to 9 of 22 that really have none. Its competing phases and elements may have used any of our builds. Put on one zero, their energies agreed within 0.13 meV per atom in nine of ten, but about one magnetic run in fifty ended in another state."}, "notes": ["The moments are spins alone, and a site's is that within a sphere whose radius is about 0.4 of its atom's shortest bond.", "A label such as Tl1 counts that element's sites, in the structure's order.", "The values with spin–orbit coupling rest on a further run, with no atom moved and the spins started along c. All the others leave it out."], "caution": "Some of these results are doubtful; see the notes after them.", "values": {"magnetic_order": "antiferromagnetic", "kind_of_order_is_decided_in_this_method": true, "net_moment_μB_per_formula_unit": 0.0, "site_moments_μB": {"Tl1": [0.18, -0.18], "O2": [0.05, -0.05]}, "with_spin_orbit": {"sizes_of_spin_moments_μB": {"Tl": {"from": 0.0, "to": 0.18}}}, "without_it_on_the_same_k_points": {"sizes_of_spin_moments_μB": {"Tl": {"from": 0.0, "to": 0.18}}}, "list_of_orders": [{"order": "the ground state's order (spins opposed in 2/3 of the Tl1–Tl1 pairs at 5.70 Å and 2/3 at 7.77 Å)", "energy_meV_per_magnetic_atom": -3.8}, {"order": "spins opposed in 2/3 of the Tl1–Tl1 pairs at 5.70 Å and 1/3 at 7.77 Å", "energy_meV_per_magnetic_atom": -3.6}, {"order": "spins opposed in none of the Tl1–Tl1 pairs at 5.70 Å and all at 7.77 Å", "energy_meV_per_magnetic_atom": -0.9}, {"order": "parallel spins", "energy_meV_per_magnetic_atom": 0}]}, "structure": {"cell": {"a": 5.704, "c": 21.128}, "sites": [["Tl", "3a", 0, 0, 0], ["Tl", "6c", 0, 0, 0.1977], ["Cr", "6c", 0, 0, 0.3943], ["O", "6c", 0, 0, 0.3181], ["O", "18h", 0.159, 0.841, 0.5803]], "relaxed_in": "r²SCAN+rVV10", "starting_structure": "a calculated one from the Alexandria database"}, "ground_state": {"method": "r²SCAN+rVV10", "program": "dft", "energy_above_hull_meV_per_atom": 28}, "notes_on_the_results": {"notes": ["By their coarse meshes of k-points, the list's energies can be several meV off.", "Spins are opposed in 2/3 of the Tl1–Tl1 pairs at 5.70 Å and in 2/3 at 7.77 Å. The spins form alternating (012) layers, 4.5 Å apart.", "This is the lowest state found from 15 collinear starts. The list's distances and energies, per magnetic atom, are from rougher runs with fewer k-points, on the structure relaxed from parallel spins. With the two compared states relaxed and with the full k-points, this state lies 4.1 meV per magnetic atom below parallel spins. The list leaves out the state without moments, which lies at +46. The atoms that count as magnetic here are 1/3 of the Tl.", "In r²SCAN+rVV10, a gap as narrow as this crystal's is often half the real one, or less."]}}